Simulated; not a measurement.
{"fragment": "cyclo[CH(SiH)CHCHCHCH]", "formula": "SiC5H6", "face": "CoSi₂(111)", "about": "Part of a network of reactions for the thermal atomic layer deposition of CoSi2 on itself. The slab was cut from the crystal at rev-vdW-DF2's lattice (a = 5.349 Å), and is 10.7 Å thick, with its lowest 50% of atoms held and Si outermost. In rev-vdW-DF2 it had the lowest surface energy of 18 endings of 9 low-index faces that aren't polar, each in its smallest cell, at chemical potentials midway between those of the film's equilibria with its two neighbouring solids. In rev-vdW-DF2's tests of this slab with Cl, CO and an adatom, a finer k-mesh than the energies' moved an energy of adsorption by up to 0.02 eV (1.6%), a wider cell (where the site was the same) by 0.01 eV (1.2%), and more held layers by 0.09 eV (7.5%), where the percentages are of those energies' mean size.", "method": "Plane-wave PAW DFT. rev-vdW-DF2 made the structures and vibrations, from starts that learned potentials proposed, and r²SCAN+rVV10, optB88-vdW and RPBE are single points on those structures. optB88-vdW is close kin to rev-vdW-DF2, so their agreement shows little, and RPBE has no dispersion, so it binds large fragments too weakly. A star marks what is adsorbed. Each fragment is alone in its cell on a clean face, where a film that grows is crowded and rough. Energies are electronic, with no zero-point energy unless they say so. The slab is Co36Si72, with its lowest 54 atoms held, in a cell of 1.12 nm² by 27.5 Å, with a dipole correction. Its k-mesh is 2×2 shifted for structures and 3×3 shifted for energies, which are extrapolated from a Gaussian smearing of 0.2 eV. Each energy had a search for lower electronic states. rev-vdW-DF2's also tested for a magnet, and the other methods have spin only where it found one. Free molecules and solids were relaxed in rev-vdW-DF2 too, in cells and meshes of their own, and each method has one cutoff for them and the slab. Atoms count as bonded within 1.22 times the sum of their covalent radii plus 0.1 Å, and hollows of different stacking aren't told apart. Wavenumbers are with the slab held still, so by the reduced mass the stretch of a bond to one of its atoms is too low, by up to about half where that atom is much the lighter.", "search": "The learned potential PET-MAD relaxed 112 starts, which were made by docking it at random sites. It then tried 96 changes to the lowest. Another learned potential relaxed 144 more starts. DFT relaxed 5 of the proposed structures.", "known_errors": ["Against 9 binding energies of H, O and small molecules on Ru, Rh and Ir, derived from measurements, the mean absolute error was 0.33 eV (29% of the mean size) in rev-vdW-DF2, 0.49 (43%) in r²SCAN+rVV10, 0.33 (29%) in optB88-vdW and 0.29 (25%) in RPBE. In rev-vdW-DF2, all of them were too strong. RPBE's error is mostly that of NH₃ and two alkanes, which it binds too weakly or not at all. In rev-vdW-DF2, 7 differences between them of over 0.2 eV (0.61 on average) were 25% off, and 100% had the right sign. So rev-vdW-DF2 missed our pass mark (0.2 eV and 25%, with differences under 50% off and 85% right in sign). Trends between faces are barely tested. No measured case had a halogen, a precursor or a large ligand, or was on Mo or a compound.", "A random 75 early fragments were searched again, about three times as hard and from another seed. In rev-vdW-DF2 that found a state over 0.1 eV lower (3% of a mean formation energy) in 6 of them, by at most 0.8 eV. The larger ones among them had had about 50 to 65 starts on PET-MAD, where later ones have 112."], "first_starts_that_became_something_else_on_PET-MAD": {"[CH]1[CH][CH]2[SiH][CH]2[CH]1*": 23, "cyclo[CCHCH(SiH)CHCH]* + H*": 2, "[CH]1[CH][CH]2[CH]3[CH]1[SiH]23*": 1, "cyclo[CCH(SiH)CHCHCH]* + H*": 1}, "formation_energy_eV": {"reaction": "SiH4(g) + 5 CH4(g) → cyclo[CH(SiH)CHCHCHCH]* + 9 H2(g)", "rev-vdW-DF2": 4.73, "r²SCAN+rVV10": 5.27, "optB88-vdW": 4.79, "RPBE": 6.33, "range": "1.60 eV, 30% of their mean size (0.54 eV without RPBE)", "signs": "agree"}, "in_rev-vdW-DF2": {"bonded": "Si to 1 Co and 2 Si", "bonds_to_the_slab_Å": {"Si1–Co(s)": [2.25], "Si1–Si(s)": [2.39, 2.71]}, "own_bonds_Å": {"Si1–H2": 1.5, "Si1–C3": 1.95, "C3–C5": 1.47, "C5–C7": 1.38, "C7–C9": 1.44, "C3–C11": 1.49, "C9–C11": 1.37}, "bader_charge_e": 0.2, "bader_charges_e": {"Si1": 1.38, "C3": -0.58, "C5": -0.06, "C7": -0.08, "C9": -0.03, "C11": -0.08}, "work_function_eV": {"clean": 5.15, "with_it": 4.45}, "d_band_centre_of_the_bonded_atoms_when_clean_eV": -1.26, "largest_move_of_a_slab_atom_Å": 0.14, "wavenumbers_cm-1": "52 60 75 102 134 189 217 289 436 513 564 662 714 729 772 809 816 888 896 914 947 983 1029 1069 1098 1215 1279 1372 1413 1504 2096 3008 3101 3119 3134 3138", "poses_and_their_eV_above_it_on_the_structures_mesh": [["Si to 1 Co and 2 Si", 0.0], ["Si to 1 Co and 2 Si; C to 1 Si (×2)", 0.17], ["Si to 1 Co and 2 Si; C to 1 Si (×2); C to 1 Co (×2)", 0.24], ["Si to 1 Co and 1 Si; C to 1 Si; C to 1 Co", 0.31]], "structure_Å": "Si1 0.00 0.00 1.59; H2 -0.96 0.99 2.17; C3 0.92 -0.71 3.15; H4 0.12 -0.90 3.88; C5 1.81 -1.82 2.80; H6 1.49 -2.84 2.61; C7 3.10 -1.34 2.71; H8 3.98 -1.92 2.46; C9 3.10 0.07 3.05; H10 3.98 0.71 3.04; C11 1.82 0.45 3.36; H12 1.50 1.44 3.67; Co(s) 0.71 -0.11 -0.55; Si(s) -1.30 -1.30 0.06; Si(s) 0.68 2.11 0.02"}, "run_times": ["a search for a fragment's poses with the learned potential PET-MAD (120 atoms): 1,250 s on 16 vCPUs (AMD EPYC).", "relaxations with a learned potential, and not DFT (120 atoms): 36 s on one shared H100.", "rev-vdW-DF2 relaxation of a slab, 6 runs (108 to 120 atoms): 32 to 193 s each on 16 vCPUs (AMD EPYC).", "rev-vdW-DF2 single point on a slab, with a search for lower electronic states, 3 runs (108 to 120 atoms): 19 to 408 s each on 16 vCPUs (AMD EPYC).", "r²SCAN+rVV10 single point on a slab, with a search for lower electronic states, 2 runs (108 to 120 atoms): 115 to 171 s each on 16 vCPUs (AMD EPYC).", "optB88-vdW single point on a slab, with a search for lower electronic states, 2 runs (108 to 120 atoms): 45 to 55 s each on 16 vCPUs (AMD EPYC).", "RPBE single point on a slab, with a search for lower electronic states, 2 runs (108 to 120 atoms): 34 to 43 s each on 16 vCPUs (AMD EPYC).", "rev-vdW-DF2 force constants of an adsorbate by finite differences in the DFT code, 2 runs (120 atoms): 646 to 742 s each on 16 vCPUs (AMD EPYC)."]}